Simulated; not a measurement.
{"material": "amorphous Ta₁O₁.₈₂N₀.₄₅ on Ga₂AsP", "family": "amorphous insulators on silicon, germanium and other cubic channels", "design": {"channel": "Ga2AsP", "host": "Ta", "guest": null, "share": 0.1, "nitrogen": 0.2}, "what": "one periodic stack of amorphous Ta₁O₁.₈₂N₀.₄₅ and Ga₂AsP(001), with two interfaces", "formula": "Ga48Ta37As20N19O76P20", "method": "A stack is periodic, with two abrupt interfaces on Ga₂AsP(001), and has no native oxide, interlayer, hydrogen or fixed charge. Both of the channel's faces end in Ga. The insulator has just enough extra anions to take the electrons of the faces' cut bonds. The channel is an unstrained, ordered cell of eight atoms, and not a random alloy. The insulator was melted and quenched between the faces by the learned potential PET-MAD, with every mass set to 25 u, under restraints that keep the channel whole, its back bonds free of anions, the anions apart and the film unpolarised. Then r²SCAN relaxed it for up to about eight steps at one k-point, with the channel's inner planes held, and lined up the two sides by the potentials at their atoms. The insulator's edges are medians over 6 cells of the glass alone, which PET-MAD quenched and r²SCAN relaxed. They are from PBE0 with 1/ε∞ of exact exchange, in one snapshot of PET-MAD's zero-point and 300 K vibrations. The channel's edges are HSE06's at r²SCAN's lattice, with the valence edge raised as spin–orbit coupling raises r²SCAN's. The code is our DFT code, but for the channel's lattice and spin–orbit shift and the glass's ε∞, which are VASP's.", "check_against_measurements": {"summary": "This method failed its check, against internal photoemission from one group on 12 channels and photoemission from seven groups on silicon. Between channels, a change in the insulator's conduction edge over the channel's valence edge was 0.68 eV off (root mean square), where 0.5 was allowed and predicting no change gives 0.70. A change of insulator was 0.69 eV off for electrons, against 0.64, and 0.87 for holes, against 0.92. Without silica, both were about twice as far off as predicting no change. Against internal photoemission, the conduction edges of insulators other than silica lay 0.5 eV too low on silicon, on average, and 0.5 eV too high on germanium. Barriers for holes were 0.7 eV too high on average, and Al₂O₃'s and HfO₂'s on silicon 0.9 to 2.3 eV too high. Nine of the alloy channels weren't compared, SiGe among them. The channel's gap, which the barrier for electrons subtracts, is unchecked, as are the density, the permittivity and the bonds.", "properties": {}}, "caveats": ["The potential feels no long-range field, and it sets where the ions near the interface end up, and so the interface's dipole. Melting eight pairs again in r²SCAN moved their mean barriers by up to 0.7 eV, and the standard errors leave that out.", "A stack has a gap if r²SCAN gives it over 0.3 eV at its one k-point. The others are averaged in, and the mean is unsound if they are the majority.", "By our own rule, a cell is partly crystallised if its cations' strongest Bragg peak is over half a perfect crystal's. Glassy ones have 0.15 to 0.4 of it, and some lie between.", "The hybrid's gaps of these glasses can miss those of real films by about 2 eV either way. Silica's is 9.9 eV against a measured 8.9 (Afanas'ev and Stesmans, 2000)."], "this_stack": {"electron_barrier_ev": 0.423, "hole_barrier_ev": 1.938, "r2scan_gap_at_one_k_point_ev": 1.816}, "mean_of_all_stacks": {"electron_barrier_ev": 0.449, "hole_barrier_ev": 1.912, "percent_with_a_gap": 100.0}, "partly_crystallised": false, "strongest_bragg_peak_of_the_cations": 0.239, "mean_atom_of_the_channel_faces": {"bonds_to_insulator_anions": 1.938, "bonds_to_insulator_cations": 0.125, "bonds_along_the_face": 0.0, "share_with_under_four_bonds": 0.062}, "largest_force_left_ev_angstrom": 0.084, "quench_ps": 13.8, "structure_from_learned_potential": {"lattice_angstrom": [[11.115, 0.0, 0.0], [0.0, 11.115, 0.0], [0.0, 0.0, 32.519]], "sites_fractional": [["Ga", 0.035, 0.0217, 0.4196], ["Ga", 0.2377, 0.2202, 0.4338], ["Ga", 0.0206, 0.5049, 0.4239], ["Ga", 0.2462, 0.7403, 0.4186], ["Ga", 0.4438, 0.9445, 0.4212], ["Ga", 0.7918, 0.302, 0.4349], ["Ga", 0.5169, 0.5203, 0.4331], ["Ga", 0.7291, 0.7273, 0.4282], ["P", 0.1375, 0.3662, 0.3872], ["As", 0.3762, 0.1221, 0.3861], ["P", 0.1227, 0.8704, 0.3805], ["As", 0.3861, 0.6205, 0.3815], ["P", 0.6321, 0.3798, 0.3908], ["As", 0.8708, 0.133, 0.3901], ["P", 0.6191, 0.8702, 0.3875], ["As", 0.8784, 0.6248, 0.3846], ["Ga", 0.0054, 0.2501, 0.3437], ["Ga", 0.2475, 0.0019, 0.3406], ["Ga", 0.9993, 0.747, 0.3401], ["Ga", 0.2483, 0.4974, 0.3426], ["Ga", 0.512, 0.2529, 0.3448], ["Ga", 0.7433, 0.0029, 0.3448], ["Ga", 0.5062, 0.7502, 0.3404], ["Ga", 0.7463, 0.4989, 0.3433], ["P", 0.125, 0.125, 0.2991], ["As", 0.375, 0.375, 0.2991], ["P", 0.125, 0.625, 0.2991], ["As", 0.375, 0.875, 0.2991], ["P", 0.625, 0.125, 0.2991], ["As", 0.875, 0.375, 0.2991], ["P", 0.625, 0.625, 0.2991], ["As", 0.875, 0.875, 0.2991], ["Ga", 0.0044, 0.0, 0.2564], ["Ga", 0.2456, 0.25, 0.2564], ["Ga", 0.0044, 0.5, 0.2564], ["Ga", 0.2456, 0.75, 0.2564], ["Ga", 0.5044, 0.0, 0.2564], ["Ga", 0.7456, 0.25, 0.2564], ["Ga", 0.5044, 0.5, 0.2564], ["Ga", 0.7456, 0.75, 0.2564], ["P", 0.125, 0.375, 0.2136], ["As", 0.375, 0.125, 0.2136], ["P", 0.125, 0.875, 0.2136], ["As", 0.375, 0.625, 0.2136], ["P", 0.625, 0.375, 0.2136], ["As", 0.875, 0.125, 0.2136], ["P", 0.625, 0.875, 0.2136], ["As", 0.875, 0.625, 0.2136], ["Ga", 0.0044, 0.25, 0.1709], ["Ga", 0.2456, 0.0, 0.1709], ["Ga", 0.0044, 0.75, 0.1709], ["Ga", 0.2456, 0.5, 0.1709], ["Ga", 0.5044, 0.25, 0.1709], ["Ga", 0.7456, 0.0, 0.1709], ["Ga", 0.5044, 0.75, 0.1709], ["Ga", 0.7456, 0.5, 0.1709], ["P", 0.125, 0.125, 0.1282], ["As", 0.375, 0.375, 0.1282], ["P", 0.125, 0.625, 0.1282], ["As", 0.375, 0.875, 0.1282], ["P", 0.625, 0.125, 0.1282], ["As", 0.875, 0.375, 0.1282], ["P", 0.625, 0.625, 0.1282], ["As", 0.875, 0.875, 0.1282], ["Ga", 0.9931, 0.0157, 0.0849], ["Ga", 0.2486, 0.244, 0.0874], ["Ga", 0.0021, 0.5048, 0.0866], ["Ga", 0.2409, 0.7541, 0.0865], ["Ga", 0.5016, 0.0072, 0.0853], ["Ga", 0.7443, 0.2518, 0.0821], ["Ga", 0.5035, 0.5085, 0.0828], ["Ga", 0.7434, 0.7481, 0.0858], ["P", 0.1161, 0.362, 0.049], ["As", 0.382, 0.1407, 0.0399], ["P", 0.1278, 0.8963, 0.0485], ["As", 0.3619, 0.6326, 0.0421], ["P", 0.6421, 0.3964, 0.0396], ["As", 0.8582, 0.1194, 0.0346], ["P", 0.6154, 0.8725, 0.0444], ["As", 0.8817, 0.6338, 0.0419], ["Ga", 0.9833, 0.2702, 0.0004], ["Ga", 0.2648, 0.9942, 0.0025], ["Ga", 0.995, 0.7898, 0.0071], ["Ga", 0.2396, 0.4736, 0.0085], ["Ga", 0.4987, 0.2961, 0.0002], ["Ga", 0.7503, 0.9378, 0.9925], ["Ga", 0.4799, 0.7782, 0.9962], ["Ga", 0.7988, 0.4929, 0.992], ["O", 0.0769, 0.7892, 0.6548], ["Ta", 0.8279, 0.1702, 0.8752], ["O", 0.2517, 0.2839, 0.702], ["O", 0.94, 0.9038, 0.7113], ["O", 0.3927, 0.4208, 0.9827], ["O", 0.4654, 0.8952, 0.7304], ["O", 0.1293, 0.1092, 0.4518], ["Ta", 0.597, 0.8757, 0.7632], ["O", 0.0058, 0.5187, 0.5731], ["O", 0.7326, 0.5794, 0.9487], ["O", 0.9139, 0.9687, 0.6228], ["O", 0.5727, 0.2063, 0.9616], ["O", 0.3713, 0.1084, 0.7453], ["N", 0.0183, 0.6807, 0.739], ["O", 0.9334, 0.4269, 0.8104], ["N", 0.2789, 0.3247, 0.7936], ["O", 0.5222, 0.0065, 0.9033], ["Ta", 0.2611, 0.537, 0.4951], ["O", 0.2935, 0.6988, 0.9127], ["Ta", 0.7018, 0.2746, 0.5371], ["O", 0.5192, 0.1747, 0.5417], ["Ta", 0.9247, 0.2844, 0.779], ["Ta", 0.2644, 0.0863, 0.5871], ["O", 0.0866, 0.2373, 0.9534], ["O", 0.7417, 0.7998, 0.7481], ["N", 0.0444, 0.1732, 0.7935], ["O", 0.0728, 0.861, 0.4886], ["Ta", 0.2022, 0.8249, 0.9354], ["O", 0.6688, 0.2194, 0.8834], ["Ta", 0.3825, 0.5732, 0.5896], ["N", 0.6982, 0.0587, 0.7291], ["O", 0.9846, 0.5409, 0.8899], ["O", 0.0278, 0.7654, 0.5631], ["O", 0.0538, 0.3508, 0.6376], ["Ta", 0.3678, 0.2797, 0.7484], ["Ta", 0.1389, 0.6958, 0.701], ["O", 0.0046, 0.3525, 0.7293], ["O", 0.2889, 0.2313, 0.5604], ["Ta", 0.0682, 0.6682, 0.6066], ["O", 0.7437, 0.7966, 0.6075], ["O", 0.5746, 0.3834, 0.5228], ["N", 0.9312, 0.4075, 0.97], ["Ta", 0.6545, 0.7043, 0.923], ["O", 0.5462, 0.741, 0.7946], ["O", 0.7799, 0.6854, 0.5325], ["N", 0.8043, 0.1894, 0.8137], ["Ta", 0.8804, 0.5545, 0.8438], ["N", 0.9077, 0.4082, 0.4594], ["O", 0.6041, 0.0, 0.8035], ["Ta", 0.0509, 0.4127, 0.9254], ["O", 0.6245, 0.6277, 0.4528], ["O", 0.4066, 0.456, 0.8972], ["O", 0.6337, 0.8365, 0.9588], ["N", 0.2305, 0.6359, 0.6101], ["Ta", 0.2889, 0.9573, 0.7388], ["O", 0.9795, 0.908, 0.7961], ["Ta", 0.119, 0.3765, 0.6888], ["O", 0.7499, 0.1254, 0.5637], ["O", 0.6946, 0.0846, 0.6402], ["Ta", 0.3581, 0.5483, 0.9385], ["O", 0.1856, 0.0038, 0.9503], ["Ta", 0.7823, 0.9631, 0.5887], ["Ta", 0.755, 0.1715, 0.686], ["Ta", 0.5185, 0.162, 0.9083], ["O", 0.3511, 0.1819, 0.9338], ["O", 0.4283, 0.231, 0.8589], ["O", 0.8148, 0.3279, 0.6485], ["Ta", 0.6237, 0.4251, 0.6416], ["O", 0.556, 0.6807, 0.8763], ["O", 0.3468, 0.8641, 0.9757], ["Ta", 0.5701, 0.593, 0.8242], ["O", 0.5434, 0.2572, 0.7722], ["O", 0.9757, 0.6201, 0.4981], ["N", 0.3326, 0.4622, 0.5476], ["O", 0.7198, 0.5361, 0.8567], ["Ta", 0.3305, 0.3591, 0.8482], ["O", 0.736, 0.2344, 0.4837], ["Ta", 0.9004, 0.4424, 0.6164], ["O", 0.1837, 0.5308, 0.6935], ["O", 0.2772, 0.697, 0.5195], ["O", 0.1213, 0.7382, 0.9728], ["O", 0.4511, 0.4241, 0.7305], ["N", 0.8958, 0.876, 0.9698], ["O", 0.4966, 0.6511, 0.9561], ["O", 0.4343, 0.5014, 0.8246], ["O", 0.1285, 0.4208, 0.5011], ["Ta", 0.0265, 0.9974, 0.6701], ["O", 0.1816, 0.068, 0.8678], ["Ta", 0.8992, 0.9042, 0.9113], ["O", 0.7915, 0.7819, 0.8943], ["O", 0.9273, 0.2917, 0.8904], ["Ta", 0.9233, 0.7858, 0.5092], ["N", 0.468, 0.4845, 0.6282], ["O", 0.4084, 0.091, 0.6197], ["O", 0.5168, 0.6735, 0.5698], ["Ta", 0.0805, 0.0309, 0.8206], ["O", 0.9452, 0.0293, 0.8642], ["N", 0.1869, 0.4969, 0.9518], ["Ta", 0.6221, 0.4152, 0.7326], ["O", 0.8039, 0.0476, 0.9202], ["O", 0.3383, 0.2404, 0.4783], ["O", 0.8508, 0.3653, 0.5498], ["Ta", 0.9141, 0.8028, 0.7572], ["Ta", 0.2381, 0.8575, 0.5044], ["O", 0.6112, 0.2834, 0.6846], ["O", 0.1325, 0.0656, 0.6217], ["Ta", 0.6679, 0.144, 0.7785], ["Ta", 0.5625, 0.117, 0.5961], ["O", 0.8515, 0.9164, 0.5394], ["O", 0.9268, 0.1326, 0.685], ["O", 0.2599, 0.7799, 0.7266], ["N", 0.1879, 0.328, 0.8843], ["N", 0.3306, 0.8641, 0.4539], ["O", 0.6007, 0.9605, 0.5818], ["O", 0.1633, 0.6097, 0.4463], ["O", 0.7722, 0.2881, 0.7413], ["N", 0.6632, 0.5159, 0.6908], ["O", 0.0628, 0.8481, 0.9009], ["N", 0.7391, 0.5222, 0.6047], ["Ta", 0.6856, 0.667, 0.5779], ["Ta", 0.4092, 0.3178, 0.5222], ["O", 0.6216, 0.2859, 0.5995], ["O", 0.9626, 0.5724, 0.6469], ["N", 0.2744, 0.9645, 0.5469], ["O", 0.837, 0.8111, 0.4612], ["O", 0.8867, 0.6877, 0.8122], ["N", 0.1727, 0.0047, 0.7015], ["Ta", 0.9666, 0.4586, 0.512], ["Ta", 0.1989, 0.1724, 0.9137], ["O", 0.6553, 0.5112, 0.7813], ["O", 0.2149, 0.9602, 0.791], ["N", 0.3934, 0.4709, 0.4697]]}, "structure_after_r2scan": {"lattice_angstrom": [[11.115, 0.0, 0.0], [0.0, 11.115, 0.0], [0.0, 0.0, 32.519]], "sites_fractional": [["Ga", 0.0387, 0.9981, 0.4302], ["Ga", 0.2348, 0.2172, 0.4323], ["Ga", 0.0164, 0.5025, 0.4219], ["Ga", 0.2422, 0.7388, 0.4179], ["Ga", 0.4308, 0.9403, 0.4235], ["Ga", 0.7933, 0.291, 0.4319], ["Ga", 0.514, 0.5141, 0.4325], ["Ga", 0.7177, 0.7246, 0.4249], ["P", 0.1363, 0.3649, 0.3864], ["As", 0.3735, 0.118, 0.3856], ["P", 0.1206, 0.8689, 0.38], ["As", 0.3843, 0.6181, 0.3818], ["P", 0.6308, 0.3746, 0.3901], ["As", 0.8792, 0.1192, 0.3925], ["P", 0.6091, 0.8708, 0.3875], ["As", 0.8746, 0.6251, 0.3839], ["Ga", 0.0034, 0.2444, 0.3446], ["Ga", 0.2444, 0.999, 0.3405], ["Ga", 0.9982, 0.7462, 0.3397], ["Ga", 0.2462, 0.4965, 0.3422], ["Ga", 0.5104, 0.2499, 0.3446], ["Ga", 0.7428, 0.0028, 0.3459], ["Ga", 0.5033, 0.7483, 0.3402], ["Ga", 0.7434, 0.4965, 0.3429], ["P", 0.125, 0.125, 0.2991], ["As", 0.375, 0.375, 0.2991], ["P", 0.125, 0.625, 0.2991], ["As", 0.375, 0.875, 0.2991], ["P", 0.625, 0.125, 0.2991], ["As", 0.875, 0.375, 0.2991], ["P", 0.625, 0.625, 0.2991], ["As", 0.875, 0.875, 0.2991], ["Ga", 0.0044, 0.0, 0.2564], ["Ga", 0.2456, 0.25, 0.2564], ["Ga", 0.0044, 0.5, 0.2564], ["Ga", 0.2456, 0.75, 0.2564], ["Ga", 0.5044, 0.0, 0.2564], ["Ga", 0.7456, 0.25, 0.2564], ["Ga", 0.5044, 0.5, 0.2564], ["Ga", 0.7456, 0.75, 0.2564], ["P", 0.125, 0.375, 0.2136], ["As", 0.375, 0.125, 0.2136], ["P", 0.125, 0.875, 0.2136], ["As", 0.375, 0.625, 0.2136], ["P", 0.625, 0.375, 0.2136], ["As", 0.875, 0.125, 0.2136], ["P", 0.625, 0.875, 0.2136], ["As", 0.875, 0.625, 0.2136], ["Ga", 0.0044, 0.25, 0.1709], ["Ga", 0.2456, 0.0, 0.1709], ["Ga", 0.0044, 0.75, 0.1709], ["Ga", 0.2456, 0.5, 0.1709], ["Ga", 0.5044, 0.25, 0.1709], ["Ga", 0.7456, 0.0, 0.1709], ["Ga", 0.5044, 0.75, 0.1709], ["Ga", 0.7456, 0.5, 0.1709], ["P", 0.125, 0.125, 0.1282], ["As", 0.375, 0.375, 0.1282], ["P", 0.125, 0.625, 0.1282], ["As", 0.375, 0.875, 0.1282], ["P", 0.625, 0.125, 0.1282], ["As", 0.875, 0.375, 0.1282], ["P", 0.625, 0.625, 0.1282], ["As", 0.875, 0.875, 0.1282], ["Ga", 0.9937, 0.0147, 0.0846], ["Ga", 0.2492, 0.243, 0.0866], ["Ga", 0.0033, 0.5033, 0.0862], ["Ga", 0.2396, 0.7547, 0.0868], ["Ga", 0.5033, 0.0053, 0.0845], ["Ga", 0.7452, 0.2499, 0.0816], ["Ga", 0.5069, 0.5048, 0.0831], ["Ga", 0.7435, 0.7468, 0.0851], ["P", 0.115, 0.3591, 0.0475], ["As", 0.3831, 0.1387, 0.0385], ["P", 0.1287, 0.8959, 0.0477], ["As", 0.3578, 0.6247, 0.0434], ["P", 0.6447, 0.3952, 0.0387], ["As", 0.8586, 0.116, 0.0329], ["P", 0.6141, 0.8673, 0.0426], ["As", 0.8838, 0.6324, 0.0409], ["Ga", 0.9856, 0.266, 0.9979], ["Ga", 0.2652, 0.9921, 0.0009], ["Ga", 0.9975, 0.7886, 0.0059], ["Ga", 0.2385, 0.47, 0.0067], ["Ga", 0.5012, 0.2936, 0.9995], ["Ga", 0.7525, 0.9331, 0.991], ["Ga", 0.4697, 0.7648, 0.9991], ["Ga", 0.804, 0.4917, 0.99], ["O", 0.0724, 0.8, 0.6467], ["Ta", 0.8336, 0.1638, 0.8723], ["O", 0.2494, 0.2763, 0.6989], ["O", 0.9357, 0.904, 0.7066], ["O", 0.3951, 0.4192, 0.9818], ["O", 0.4691, 0.8862, 0.7268], ["O", 0.1274, 0.1132, 0.4536], ["Ta", 0.6013, 0.8698, 0.7591], ["O", 0.9984, 0.5335, 0.5685], ["O", 0.736, 0.5809, 0.9476], ["O", 0.9114, 0.9708, 0.6189], ["O", 0.5748, 0.2086, 0.9593], ["O", 0.3726, 0.0994, 0.74], ["N", 0.0246, 0.685, 0.7291], ["O", 0.9343, 0.4192, 0.8074], ["N", 0.2832, 0.3158, 0.7914], ["O", 0.5357, 0.0076, 0.8997], ["Ta", 0.2572, 0.5378, 0.4941], ["O", 0.2952, 0.6935, 0.9116], ["Ta", 0.698, 0.2742, 0.5345], ["O", 0.5188, 0.1766, 0.5394], ["Ta", 0.9259, 0.2774, 0.7758], ["Ta", 0.2574, 0.0891, 0.5839], ["O", 0.0912, 0.2337, 0.9511], ["O", 0.745, 0.7924, 0.7435], ["N", 0.0485, 0.1679, 0.7893], ["O", 0.0494, 0.8802, 0.4788], ["Ta", 0.2049, 0.819, 0.9347], ["O", 0.6767, 0.2198, 0.8808], ["Ta", 0.3773, 0.572, 0.5891], ["N", 0.6983, 0.0541, 0.7257], ["O", 0.9914, 0.5325, 0.886], ["O", 0.0571, 0.7719, 0.5497], ["O", 0.0504, 0.3592, 0.6337], ["Ta", 0.3664, 0.2711, 0.7449], ["Ta", 0.143, 0.6918, 0.6898], ["O", 0.0013, 0.3485, 0.7262], ["O", 0.2851, 0.2324, 0.5566], ["Ta", 0.068, 0.6799, 0.5991], ["O", 0.7364, 0.7996, 0.607], ["O", 0.5726, 0.3846, 0.5203], ["N", 0.9329, 0.4021, 0.9668], ["Ta", 0.6575, 0.7061, 0.9224], ["O", 0.5523, 0.7366, 0.7923], ["O", 0.773, 0.6901, 0.5324], ["N", 0.806, 0.1826, 0.8099], ["Ta", 0.8875, 0.5515, 0.8395], ["N", 0.9052, 0.4023, 0.4567], ["O", 0.606, 0.9929, 0.7999], ["Ta", 0.0549, 0.4084, 0.9225], ["O", 0.6226, 0.6214, 0.4519], ["O", 0.409, 0.4529, 0.8959], ["O", 0.6466, 0.8424, 0.9549], ["N", 0.2233, 0.6363, 0.6122], ["Ta", 0.2899, 0.9491, 0.7337], ["O", 0.9831, 0.9045, 0.7902], ["Ta", 0.1172, 0.37, 0.686], ["O", 0.7465, 0.1249, 0.5613], ["O", 0.6915, 0.0829, 0.6374], ["Ta", 0.3616, 0.5446, 0.9374], ["O", 0.1882, 0.0002, 0.9483], ["Ta", 0.7768, 0.9644, 0.5867], ["Ta", 0.7542, 0.168, 0.6839], ["Ta", 0.5256, 0.1623, 0.9057], ["O", 0.3551, 0.173, 0.9295], ["O", 0.4387, 0.2334, 0.8559], ["O", 0.8134, 0.3363, 0.6454], ["Ta", 0.624, 0.4245, 0.6393], ["O", 0.5612, 0.676, 0.8748], ["O", 0.3463, 0.8596, 0.9755], ["Ta", 0.5719, 0.5909, 0.8226], ["O", 0.5425, 0.2498, 0.7684], ["O", 0.9572, 0.6216, 0.4919], ["N", 0.3287, 0.4631, 0.5467], ["O", 0.7269, 0.5356, 0.8518], ["Ta", 0.3351, 0.357, 0.8456], ["O", 0.734, 0.2315, 0.4819], ["Ta", 0.9008, 0.4507, 0.6137], ["O", 0.1817, 0.5218, 0.6916], ["O", 0.2747, 0.6951, 0.5187], ["O", 0.1237, 0.7328, 0.9722], ["O", 0.4481, 0.4156, 0.7272], ["N", 0.8996, 0.8727, 0.968], ["O", 0.4993, 0.6525, 0.9556], ["O", 0.4331, 0.5019, 0.8228], ["O", 0.1211, 0.4253, 0.5006], ["Ta", 0.0249, 0.9942, 0.6664], ["O", 0.1833, 0.0636, 0.8641], ["Ta", 0.9039, 0.8991, 0.9094], ["O", 0.7977, 0.7766, 0.8916], ["O", 0.9364, 0.2826, 0.8868], ["Ta", 0.9094, 0.7864, 0.504], ["N", 0.4645, 0.4803, 0.6262], ["O", 0.4026, 0.0891, 0.616], ["O", 0.5061, 0.6766, 0.5693], ["Ta", 0.0835, 0.0251, 0.8165], ["O", 0.9469, 0.0205, 0.8589], ["N", 0.19, 0.4922, 0.9498], ["Ta", 0.6186, 0.4095, 0.7307], ["O", 0.8139, 0.0462, 0.9175], ["O", 0.344, 0.2374, 0.4753], ["O", 0.847, 0.3682, 0.5475], ["Ta", 0.9179, 0.7974, 0.7521], ["Ta", 0.2128, 0.8523, 0.5051], ["O", 0.6116, 0.281, 0.6811], ["O", 0.1266, 0.0728, 0.6185], ["Ta", 0.6678, 0.138, 0.7761], ["Ta", 0.5578, 0.1171, 0.594], ["O", 0.8486, 0.9131, 0.5382], ["O", 0.9243, 0.1322, 0.6812], ["O", 0.2651, 0.7756, 0.7148], ["N", 0.1933, 0.3224, 0.8818], ["N", 0.3112, 0.8633, 0.4554], ["O", 0.5951, 0.9618, 0.5782], ["O", 0.1589, 0.6098, 0.446], ["O", 0.7702, 0.2813, 0.7382], ["N", 0.6569, 0.5131, 0.689], ["O", 0.0666, 0.8441, 0.8996], ["N", 0.7355, 0.5274, 0.6032], ["Ta", 0.6761, 0.6709, 0.5774], ["Ta", 0.4067, 0.3192, 0.5194], ["O", 0.6193, 0.2859, 0.5973], ["O", 0.9642, 0.5863, 0.6414], ["N", 0.26, 0.9639, 0.5441], ["O", 0.8189, 0.8167, 0.4587], ["O", 0.9004, 0.6797, 0.8054], ["N", 0.1712, 0.0001, 0.6974], ["Ta", 0.9576, 0.4596, 0.5086], ["Ta", 0.2013, 0.1655, 0.9109], ["O", 0.6514, 0.5028, 0.779], ["O", 0.2174, 0.9516, 0.786], ["N", 0.3882, 0.4668, 0.4689]]}, "definitions": "The barrier for holes is the channel's valence edge less the insulator's, and that for electrons is the insulator's conduction edge less the channel's. By our own rule, the glass's valence edge passes over one filled level for every 20 anions, which in oxides usually puts it 0.2 to 0.7 eV under the highest, and with nitrogen can put it further. Its conduction edge passes over up to as many empty levels that are spread over fewer than ten atoms.", "run_times": ["r²SCAN and HSE06 on the channel's crystal in our DFT code (8 atoms): 49 s on 16 vCPUs (AMD EPYC).", "melt, quench and vibrations of the glass with PET-MAD, 6 runs (98 atoms): 875 to 1,927 s each on 4 vCPUs (AMD EPYC, Intel Xeon).", "r²SCAN relaxation of the glass in our DFT code, 6 runs (98 atoms): 231 to 606 s each on 16 vCPUs (AMD EPYC, Intel Xeon).", "levels of the glass in our DFT code, once with HSE06 and twice with dielectric-dependent PBE0, 6 runs (98 atoms): 158 to 317 s each on 16 vCPUs (AMD EPYC).", "melt and quench of the insulator on the channel with PET-MAD, 10 runs (220 atoms): 683 to 1,591 s each on 16 vCPUs (AMD EPYC, Intel Xeon).", "r²SCAN relaxation of the stack in our DFT code, 10 runs (220 atoms): 181 to 378 s each on 16 vCPUs (AMD EPYC, Intel Xeon)."]}